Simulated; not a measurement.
{"formula": "MnIr3", "space_group": "P6_3/mmc", "property": "electric field gradients and quadrupole couplings", "method": {"name": "r²SCAN", "program": "dft", "known_error": "These runs use the DFT code's usual PAW data, as the ground state did."}, "notes": ["The gradients are for atoms at rest. Vzz is the tensor's principal value of largest size. A coupling is the size of eQVzz/h, for the isotope's tabulated quadrupole moment Q (Stone, IAEA, INDC(NDS)-0833, 2021).", "Spin–orbit coupling is left out, which can move the gradients at and beside Ir. In our tests it moved some heavy elements' by next to nothing, and Bi's in Bi₂Se₃ by over half.", "The remaining notes are on the crystal's structure and ground state.", "r²SCAN can give a metal moments that are too large, or that the real one lacks, and can choose the wrong order."], "caution": "Some of these results are doubtful; see the notes after them.", "values": {"sites": {"Mn": {"Vzz_1e21_V_per_m2": 0.5, "asymmetry": 0.8, "isotope": "55Mn", "quadrupole_coupling_size_MHz": 3.99, "highest_NQR_line_MHz": 1.09}, "Ir": {"Vzz_1e21_V_per_m2": -4.3, "asymmetry": 0.46, "Vzz_axis": "at right angles to c", "isotope": "191Ir", "quadrupole_coupling_size_MHz": 84.9, "highest_NQR_line_MHz": 43.9}}}, "structure": {"cell": {"a": 5.441, "c": 4.333}, "sites": [["Mn", "2c", "1/3", "2/3", 0.25], ["Ir", "6h", 0.8317, 0.6634, 0.25]], "relaxed_in": "r²SCAN", "starting_structure": "a calculated one from the Materials Project"}, "ground_state": {"method": "r²SCAN", "program": "dft", "energy_above_hull_meV_per_atom": 54, "magnetic_order": "antiferromagnetic"}, "notes_on_the_results": {"notes": ["By Löwdin's projections in the DFT code, Ir's d orbitals hold 7.93 electrons, and dxy + dx²−y² − (dxz + dyz)/2 − dz² is −0.11, with z along the axis of Vzz. These counts move charge from anions to cations, so they compare only between sites with like neighbours, and to about 0.03 electron. A positive imbalance makes Vzz more positive, but uneven p orbitals, which aren't counted, often outweigh it.", "The gradient at Ir is less sure than the known error says.", "At Mn, a coarser mesh of k-points may change the gradient by up to a quarter, or by 0.04 × 10²¹ V/m² where it is small.", "The gradients are those of the magnetic state, whose order, uneven filling of the orbitals or slight distortion can give a site a gradient or an asymmetry that the structure's symmetry forbids. Where it makes a site's atoms differ, the largest is given. Vzz runs from −4.30 to +1.45 at Ir. An NQR line leaves out the hyperfine field of that order, which would split it.", "The remaining notes are on the crystal's structure and ground state.", "Another structure of this formula, one built by analogy with a form of FeIr₃, in space group I4/mmm, lies 38 meV per atom below the crystal.", "In its magnetic order, a distortion shifts atoms by up to 0.03 Å, which is averaged out in the structure that is given."]}, "run_times": {"this_property": ["r²SCAN single point with electric field gradients (32 atoms, 240 k-points, spin-polarised): 4.2 min on 16 vCPUs (Intel Xeon).", "r²SCAN single point with electric field gradients on a coarser k-mesh as a check (32 atoms, 126 k-points, spin-polarised): 53 s on 16 vCPUs (Intel Xeon).", "r²SCAN single point (32 atoms, 432 k-points, spin-polarised): 6.3 min on 16 vCPUs (AMD EPYC).", "Together these used 3.0 vCPU-hours."]}}